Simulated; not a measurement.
{"formula": "Sr2GeP2", "space_group": "P2_1/c", "property": "refractive index and optical absorption", "method": {"name": "r²SCAN+rVV10 by independent particles, moved to HSE06's gap, without excitons, local fields, phonons or spin–orbit coupling", "program": "dft", "known_error": "In our tests on 54 crystals with direct gaps over 1.2 eV, it missed the refractive index measured below the gap by 3% on average, while Abbe numbers were about a quarter too high, and absorption near the edge was often only half the measured."}, "notes": ["The onsets share the error of HSE06's gap. In our tests on 150 semiconductors to which it gave 1 to 4 eV, HSE06 missed the measured gap by 0.3 eV on average, and was up to about 1 eV too narrow in ionic ones.", "Coordinates of k are in the reciprocal axes of the conventional cell."], "caution": "The crystal's structure or ground state is in some doubt; see the notes after the results.", "structure": {"cell": {"a": 8.212, "b": 9.046, "c": 7.192, "beta": 105.63}, "sites": [["Sr", "4e", 0.0047, 0.1377, 0.2576], ["Sr", "4e", 0.474, 0.6636, 0.1002], ["Ge", "4e", 0.354, 0.036, 0.9777], ["P", "4e", 0.2309, 0.605, 0.6665], ["P", "4e", 0.2437, 0.1067, 0.6647]], "relaxed_in": "r²SCAN+rVV10", "starting_structure": "a guess, made by putting other elements into another crystal's structure, and relaxing or resizing it with learned potentials"}, "values": {"refractive_index_at_long_wavelengths": 3.14, "electronic_permittivity": 9.9, "refractive_index_at_589_nm": 3.44, "refractive_index_at_589_nm_by_polarisation": {"nearly perpendicular to the bc plane": 2.61, "along b": 3.37, "at 6° from c": 4.34}, "birefringence_at_long_wavelengths": 0.277, "birefringence_at_589_nm": 1.73, "abbe_number": null, "onset_of_direct_absorption_at_1_per_μm_eV": 1.4, "onset_above_band_gap_eV": 0.37, "onset_of_direct_absorption_at_10_per_μm_eV": 1.72, "direct_absorption_at_589_nm_per_μm": 21, "efficiency_of_an_ideal_solar_cell_0.5_μm_thick_by_direct_absorption_percent": 22.7}, "ground_state": {"method": "r²SCAN+rVV10", "program": "dft", "energy_above_hull_meV_per_atom": 20, "magnetic_order": "none"}, "notes_on_the_results": {"notes": ["Every transition is moved up by 0.28 eV, which makes the least direct gap 1.29 eV, as in HSE06. The band gap in HSE06 is 1.03 eV, and without phonons nothing is absorbed between the two.", "The transition across r²SCAN+rVV10's least direct gap, at a point near k = (0.33, 0, −0.25), is weak: its Kane energy 2|p|²/m is 0.15 eV, as a mean over polarisations. The first transition at that point whose mean Kane energy is 1 eV or more lies 0.93 eV higher.", "Some polarisation reaches 1 per μm at 1.32 eV, and at 1.62 eV all of them do, a spread of 0.30 eV. The first polarisation lies along b and the last along c, 90° apart.", "Up to 8 eV, the mean ε₂, smoothed, has a peak of 10 at 3.4 eV.", "Light of 589 nm lies above the direct gap, so the index there is the real part of a complex one, which we haven't tested and which can change fast with the wavelength. The mean index doesn't rise from 656 nm to 486, where it is 3.70 and 3.56, so it has no Abbe number.", "The mean indices, the absorption, its onsets and the efficiency are from n and k averaged over the three principal polarisations, whose permittivities are the eigenvalues of the complex tensor. The electronic permittivity is the mean of those eigenvalues in the static limit, and so needn't be the mean index squared. At 589 nm the three polarisations have indices of 2.62, 3.37 and 4.33, and coefficients 4πk/λ of 40, 14 and 9.2 per μm. The onsets that are given for single polarisations are for linear ones, which needn't be these. Where the polarisations differ much, a real film or powder can be far from their mean, depending on its grains' size and orientation.", "Sunlight (AM1.5G) offers 46.5 mA/cm² above the band gap of 1.03 eV, of which a film 500 nm thick on a mirror, with no reflection at its front, absorbs 33.7 by direct transitions. With only the radiative loss of a perfect absorber with that gap, a film's efficiency would be 22.7%.", "The remaining notes are on the crystal's structure and ground state.", "At its size, the gap in r²SCAN+rVV10 is typically 20 to 40% too narrow, by our tests, and can be under half the real one."]}, "run_times": {"this_property": ["HSE06 single point with band energies (20 atoms, 36 k-points, bands at 9 k-points): 48 s on 32 vCPUs (AMD EPYC).", "r²SCAN+rVV10 single point with independent-particle optics, 2 runs (20 atoms, 72 k-points): 51 s (1 k-point for the optics, 71 empty bands) and 5.7 min (133 empty bands) on 16 vCPUs (AMD EPYC).", "Together these used 2.2 vCPU-hours."]}}